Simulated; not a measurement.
{"formula": "Ba6Pd3O", "space_group": "Cmc2_1", "property": "orbital make-up of the electronic states", "method": {"name": "r²SCAN, with Löwdin's projections of the states", "program": "our DFT code", "known_error": "In our tests on 61 crystals, our DFT code and VASP agreed within 0.05 eV on a centre and 1 point on a share nine times in ten, but another choice of orbitals often changes a share by 10 to 60% of itself, and typically moves a centre by 0.1 eV, or by 0.3 for an early metal's d and 0.7 for a metal's p."}, "notes": ["Our DFT code projects the states on free atoms' orbitals, made orthogonal by Löwdin's method, and our own script averages over energy, so counts and shares are approximate.", "A shell's centre is the mean energy of the middle 80% of its filled states, over all its element's atoms, and its marks are the means around their 10% and 90% points. Its count includes its share of the bonds, so a formally empty shell has one too.", "What a shell has below the lowest energy that is counted, as in the 2s bands of N, O and F, is left out, so its count can be short.", "Energies are from the Fermi level, and states are counted down to −12 eV, or −17 for Ba 5p. A shell may have gaps between its marks, so its centre is a mean and needn't be a level. Weight in a distant band can pull a mark far out, and the centre too.", "Densities of states are of both spins, and are converged to about 5%, except beside narrow peaks and in dips. Those at the Fermi level are averaged over about 0.1 eV, so beside a steep edge they take in its tail.", "The rest of the states lies in shells that aren't named, such as most elements' outer s, or in no orbital, as between the atoms. Most metals' empty p shells aren't projected on, so their neighbours' counts and shares take in part of that weight.", "The empty d shell of Ba is projected on for the shares, and not for the counts.", "The d shell of Ba is wide enough to take in part of the neighbours' states, so its weight at the Fermi level can be too high.", "These states are calculated without spin–orbit coupling, which would split Ba 5p."], "caution": "The crystal's structure or ground state is in some doubt; see the notes after the results.", "structure": {"cell": {"a": 12.457, "b": 15.743, "c": 7.571}, "sites": [["Ba", "4a", 0, 0.0506, 0], ["Ba", "4a", 0, 0.2143, 0.4591], ["Ba", "8b", 0.1544, 0.2676, 0.9713], ["Ba", "8b", 0.1636, 0.4779, 0.4622], ["Pd", "4a", 0, 0.3903, 0.7384], ["Pd", "8b", 0.1767, 0.1051, 0.6886], ["O", "4a", 0, 0.197, 0.1271]], "relaxed_in": "r²SCAN", "starting_structure": "a calculated one from the Alexandria database"}, "values": {"filled_shells": {"Ba 5p": {"electrons_per_atom": 5.9, "centre_eV": -14.09, "lower_mark_eV": -14.4, "upper_mark_eV": -13.7}, "Pd 4d": {"electrons_per_atom": 9.7, "centre_eV": -2.65, "lower_mark_eV": -2.8, "upper_mark_eV": -2.5}, "O 2p": {"electrons_per_atom": 5.3, "centre_eV": -3.71, "lower_mark_eV": -3.8, "upper_mark_eV": -3.4}}, "states_at_the_fermi_level_per_eV_per_atom": 0.67, "mean_states_per_eV_per_atom_in_ranges_from_the_fermi_level": {"−1.5 to 0 eV": 0.28, "−0.3 to 0 eV": 0.58, "0 to 0.3 eV": 0.62, "0 to 1.5 eV": 0.81}, "shares_at_the_fermi_level_percent": {"Ba 5d": 64, "Pd 4d": 3, "O 2p": 1, "the rest": 32}, "states_at_the_fermi_level_per_eV_per_atom_of_its_element": {"Ba 5d": 0.72, "Pd 4d": 0.069, "O 2p": 0.098}}, "ground_state": {"method": "r²SCAN", "program": "our DFT code", "energy_above_hull_meV_per_atom": 58, "magnetic_order": "ferromagnetic", "kind_of_order_is_decided_in_this_method": false}, "notes_on_the_results": {"notes": ["Within 1.5 eV of the Fermi level the density of states, per eV and atom and averaged over about 0.1 eV, is highest (1.29) at the upper end of that range. Unaveraged, it is under 0.002, as in a gap or a very light band, from about −1.38 to −0.73 eV.", "The remaining notes are on the crystal's structure and ground state.", "The magnetic order is undecided, since a rougher run with opposed spins, which are slight within the atomic spheres, ended near or below parallel spins and wasn't followed up. DFT often gives a metal weak moments that the real one lacks, so this one's may not be real."]}, "run_times": {"this_property": ["Our DFT code, r²SCAN single point with density of states, 2 runs (20 atoms, 80 k-points, 441-point k-mesh for the density of states, spin-polarised): 10 to 13 min each on 16 vCPUs (Intel Xeon).", "Of these, the runs added for the analysis of the shells (methods run: r²SCAN) used 2.7 vCPU-hours.", "Of these, the runs added for the analysis of the Fermi level (methods run: r²SCAN) used 3.3 vCPU-hours.", "A calculation may also rest on runs that weren't added for it."]}}